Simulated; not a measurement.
{"formula": "LiSrScCl6", "space_group": "P-31c", "property": "electric field gradients and quadrupole couplings", "method": {"name": "r²SCAN+rVV10", "program": "dft", "known_error": "In our tests on 74 crystals, 83 quadrupole couplings of various elements lay typically 10% from the measured ones, and within 25% four times in five, though small ones can be far off."}, "notes": ["The gradients are for atoms at rest. Vzz is the tensor's principal value of largest size. A coupling is the size of eQVzz/h, for the isotope's tabulated quadrupole moment Q (Stone, IAEA, INDC(NDS)-0833, 2021).", "The remaining notes are on the crystal's structure and ground state.", "The gap of a halide in r²SCAN+rVV10 is typically 25 to 35% too narrow, by our tests."], "structure": {"cell": {"a": 6.485, "c": 12.416}, "sites": [["Li", "2c", "1/3", "2/3", 0.25], ["Sr", "2b", 0, 0, 0], ["Sc", "2d", "2/3", "1/3", 0.25], ["Cl", "12i", 0.0059, 0.3655, 0.6355]], "relaxed_in": "r²SCAN+rVV10", "starting_structure": "a calculated one from the Alexandria database"}, "values": {"sites": {"Li": {"Vzz_1e21_V_per_m2": -0.007, "asymmetry": 0.0, "isotope": "7Li", "quadrupole_coupling_size_MHz": 0.0066, "highest_NQR_line_MHz": 0.0033}, "Sr": {"Vzz_1e21_V_per_m2": -0.8, "asymmetry": 0.0, "isotope": "87Sr", "quadrupole_coupling_size_MHz": 5.9, "highest_NQR_line_MHz": 0.984}, "Sc": {"Vzz_1e21_V_per_m2": -0.007, "asymmetry": 0.0, "isotope": "45Sc", "quadrupole_coupling_size_MHz": 0.038, "highest_NQR_line_MHz": 0.008}, "Cl": {"Vzz_1e21_V_per_m2": 5.27, "asymmetry": 0.7, "Vzz_axis": "at 12° to its shortest bond (to Sc)", "isotope": "35Cl", "quadrupole_coupling_size_MHz": 10.4, "highest_NQR_line_MHz": 5.61}}}, "ground_state": {"method": "r²SCAN+rVV10", "program": "dft", "energy_above_hull_meV_per_atom": 16, "magnetic_order": "none"}, "notes_on_the_results": {"notes": ["By Löwdin's projections, Cl's p orbital along the axis of Vzz holds 1.78 electrons, and the two across it 1.88 each on average. These counts move charge from anions to cations, so they compare only between sites with like neighbours, and to about 0.03 electron. In our tests an imbalance of under 0.2 electron followed the gradient poorly."]}, "run_times": {"this_property": ["r²SCAN+rVV10 single point with electric field gradients (18 atoms, 108 k-points): 8 s on 16 vCPUs (Intel Xeon).", "r²SCAN+rVV10 single point (18 atoms, 108 k-points): 14 s on 16 vCPUs (Intel Xeon).", "Together these used 5.9 vCPU-minutes."]}}